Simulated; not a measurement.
{"material": "amorphous Sn₀.₆Ta₀.₄O₂.₂ on 4H-SiC", "family": "amorphous insulators on GaN and silicon carbide", "design": {"channel": "4H-SiC", "host": "Sn", "guest": "Ta", "share": 0.4, "nitrogen": 0}, "what": "one cell of amorphous Sn₀.₆Ta₀.₄O₂.₂", "formula": "Sn21Ta14O77", "method": "Quenched from the melt with the learned potential PET-MAD, which also gave the vibrations, and relaxed with its cell in r²SCAN (our DFT code). The gap with vibrations is from one snapshot, so its difference from the gap at rest is noisy. A gap is at Γ. It passes over one filled level for every 20 anions, and up to as many empty ones that are spread over fewer than ten atoms. The optical permittivity is from r²SCAN in VASP.", "check_against_measurements": {"summary": "Barriers for holes were compared with 18 photoemission values from three groups, mostly of simple oxides on GaN. A change of insulator within one group's values was 0.63 eV off, against 1.03 eV for predicting no change, but among the metal oxides alone it was hardly better than predicting no change. Barriers for electrons failed the same check (1.6 eV off, no better than no change), and oxynitrides, the interface's own dipole and the other properties are unchecked.", "properties": {"barrier for holes": {"bar": "missed, with an error in a change of 0.63 eV, where 0.5 was allowed and predicting no change gives 1.03", "least_change_taken_as_resolved": "0.65 eV"}}, "failed": {"barrier for electrons": "an error in a change of 1.63 eV, against a bar of 0.50 and 1.60 for predicting no change"}}, "known_limit": "Against 12 measured cases on GaN and SiC, ten of this method's conduction edges were within about 0.8 eV, as often high as low. MgO's was about 3 eV too low, and that of an oxide of Al and Ti 1.5 eV too high. So a change in the barrier for electrons between insulators was no better than predicting none.", "caveats": ["By our own rule, a cell is partly crystallised if its cations' strongest Bragg peak is over half a perfect crystal's. Glassy ones have 0.15 to 0.4 of it, and some lie between.", "The hybrid's gaps of these glasses can miss those of real films by about 2 eV either way. Silica's is 9.9 eV against a measured 8.9 (Afanas'ev and Stesmans, 2000), and MgO's barriers on GaN are 2.3 eV for holes and 0.1 for electrons, against a measured 1.2 and 2.8 (Supardan and colleagues, 2019)."], "quench_ps": 14.4, "partly_crystallised": false, "density_g_cm3": 6.364, "optical_permittivity_zz": 3.736, "gap_ev": {"r2scan": 2.549, "hse06": 3.6, "dielectric_dependent_pbe0": 4.51, "dielectric_dependent_pbe0_with_vibrations": 3.907}, "cations": {"Sn": {"anions_around": 5.476, "median_bond_angstrom": 2.044}, "Ta": {"anions_around": 5.929, "median_bond_angstrom": 1.993}}, "largest_force_left_ev_angstrom": 0.057, "structure_from_learned_potential": {"lattice_angstrom": [[11.917, 0.0, 0.0], [0.0, 11.917, 0.0], [0.0, 0.0, 11.917]], "sites_fractional": [["O", 0.618, 0.986, 0.0814], ["O", 0.2133, 0.7986, 0.4132], ["O", 0.5183, 0.099, 0.8533], ["O", 0.7138, 0.9083, 0.8999], ["Sn", 0.6582, 0.0683, 0.9395], ["Sn", 0.1822, 0.6435, 0.3803], ["Sn", 0.7831, 0.3866, 0.2878], ["Ta", 0.5259, 0.3605, 0.9889], ["O", 0.7294, 0.3192, 0.431], ["O", 0.9691, 0.8853, 0.5764], ["O", 0.7774, 0.561, 0.3044], ["Ta", 0.1678, 0.1461, 0.8571], ["O", 0.0305, 0.4991, 0.7618], ["O", 0.0099, 0.1653, 0.9364], ["O", 0.1643, 0.3454, 0.6112], ["Ta", 0.0548, 0.3493, 0.7269], ["Sn", 0.9267, 0.5867, 0.4032], ["O", 0.1731, 0.3279, 0.8332], ["O", 0.9339, 0.7605, 0.953], ["Sn", 0.7847, 0.943, 0.2966], ["O", 0.5463, 0.936, 0.6954], ["Sn", 0.0523, 0.8786, 0.8903], ["O", 0.0864, 0.7473, 0.7955], ["Sn", 0.6429, 0.1999, 0.196], ["O", 0.5096, 0.5039, 0.5625], ["O", 0.502, 0.7284, 0.6964], ["Sn", 0.9654, 0.0293, 0.489], ["O", 0.8777, 0.6583, 0.5428], ["O", 0.7883, 0.7681, 0.3813], ["O", 0.0875, 0.5317, 0.4705], ["O", 0.1475, 0.0526, 0.4513], ["O", 0.5896, 0.6565, 0.4256], ["O", 0.1339, 0.9978, 0.2355], ["Sn", 0.3308, 0.3247, 0.7369], ["O", 0.6387, 0.1684, 0.5556], ["O", 0.8134, 0.2376, 0.2079], ["O", 0.6152, 0.2141, 0.0298], ["O", 0.7933, 0.9624, 0.4693], ["O", 0.3558, 0.9005, 0.8308], ["Ta", 0.3498, 0.1602, 0.1146], ["Ta", 0.8234, 0.3949, 0.9084], ["Ta", 0.3949, 0.8631, 0.6827], ["O", 0.089, 0.7771, 0.1529], ["O", 0.0202, 0.9631, 0.0311], ["O", 0.347, 0.6843, 0.0296], ["O", 0.459, 0.8205, 0.1335], ["O", 0.5056, 0.7824, 0.931], ["O", 0.8823, 0.1181, 0.6219], ["Ta", 0.5185, 0.9582, 0.2057], ["O", 0.0534, 0.2143, 0.1627], ["Ta", 0.1944, 0.6786, 0.0884], ["Sn", 0.5715, 0.1139, 0.6976], ["O", 0.2773, 0.1592, 0.2454], ["O", 0.4898, 0.1261, 0.2016], ["O", 0.5237, 0.6081, 0.2378], ["O", 0.9765, 0.1786, 0.4104], ["O", 0.4387, 0.337, 0.8684], ["Ta", 0.014, 0.914, 0.1804], ["Sn", 0.8013, 0.2562, 0.5721], ["O", 0.8841, 0.3357, 0.0359], ["O", 0.3491, 0.9573, 0.5678], ["Ta", 0.9252, 0.177, 0.0867], ["O", 0.3032, 0.7396, 0.6415], ["Sn", 0.2718, 0.9466, 0.4176], ["O", 0.0464, 0.1772, 0.7386], ["O", 0.9485, 0.3478, 0.584], ["O", 0.729, 0.118, 0.7769], ["Ta", 0.3682, 0.8577, 0.9857], ["O", 0.2351, 0.6083, 0.2233], ["O", 0.9531, 0.9329, 0.3377], ["O", 0.8898, 0.0485, 0.1754], ["Ta", 0.8975, 0.1194, 0.8054], ["Sn", 0.5715, 0.3401, 0.5428], ["O", 0.7424, 0.8086, 0.6658], ["O", 0.4624, 0.2582, 0.6467], ["Sn", 0.3915, 0.5998, 0.6297], ["O", 0.4146, 0.3028, 0.0942], ["O", 0.6704, 0.387, 0.911], ["O", 0.1114, 0.5855, 0.9985], ["Sn", 0.517, 0.666, 0.0689], ["Sn", 0.1193, 0.1567, 0.3074], ["O", 0.6382, 0.3687, 0.2018], ["Sn", 0.007, 0.6239, 0.8694], ["Sn", 0.4772, 0.5324, 0.3863], ["Sn", 0.6298, 0.7985, 0.7932], ["O", 0.322, 0.4887, 0.7251], ["O", 0.0269, 0.6845, 0.3247], ["O", 0.8915, 0.3081, 0.7936], ["O", 0.6767, 0.6954, 0.1232], ["Sn", 0.0662, 0.3622, 0.4648], ["O", 0.1591, 0.9942, 0.8368], ["O", 0.5005, 0.3691, 0.392], ["Ta", 0.6696, 0.6924, 0.298], ["O", 0.6996, 0.3615, 0.6503], ["O", 0.8181, 0.1221, 0.9611], ["O", 0.2414, 0.1635, 0.9987], ["O", 0.1718, 0.306, 0.36], ["Sn", 0.7769, 0.7871, 0.0107], ["O", 0.8432, 0.8437, 0.1605], ["O", 0.9351, 0.4229, 0.3551], ["O", 0.3845, 0.9985, 0.0679], ["O", 0.8699, 0.5403, 0.9157], ["O", 0.2111, 0.8263, 0.9927], ["O", 0.3323, 0.5872, 0.4543], ["O", 0.6603, 0.0566, 0.2841], ["Ta", 0.8334, 0.8124, 0.543], ["O", 0.4032, 0.9538, 0.3193], ["O", 0.6248, 0.8522, 0.2795], ["O", 0.9327, 0.9724, 0.8082], ["O", 0.2888, 0.165, 0.7573], ["O", 0.5108, 0.5119, 0.0141], ["O", 0.7019, 0.6889, 0.8951]]}, "structure_after_r2scan": {"lattice_angstrom": [[11.995, -0.366, -0.609], [-0.366, 11.939, 0.085], [-0.609, 0.085, 11.444]], "sites_fractional": [["O", 0.6077, 0.9694, 0.0944], ["O", 0.28, 0.7969, 0.4583], ["O", 0.5406, 0.1046, 0.8522], ["O", 0.7101, 0.9139, 0.907], ["Sn", 0.6655, 0.0673, 0.9701], ["Sn", 0.201, 0.6628, 0.3955], ["Sn", 0.798, 0.4096, 0.2652], ["Ta", 0.5326, 0.353, 0.0102], ["O", 0.7409, 0.3034, 0.3901], ["O", 0.9979, 0.9139, 0.5834], ["O", 0.7867, 0.5721, 0.302], ["Ta", 0.1568, 0.1342, 0.861], ["O", 0.0321, 0.4906, 0.7533], ["O", 0.9966, 0.1533, 0.9311], ["O", 0.1582, 0.3407, 0.6084], ["Ta", 0.0501, 0.3432, 0.7221], ["Sn", 0.9411, 0.6176, 0.4081], ["O", 0.17, 0.3177, 0.8389], ["O", 0.9099, 0.7416, 0.9434], ["Sn", 0.7972, 0.9646, 0.2574], ["O", 0.5341, 0.9363, 0.6873], ["Sn", 0.0322, 0.867, 0.9019], ["O", 0.053, 0.7488, 0.7877], ["Sn", 0.6517, 0.2131, 0.2309], ["O", 0.5187, 0.512, 0.5977], ["O", 0.4954, 0.7385, 0.683], ["Sn", 0.981, 0.051, 0.481], ["O", 0.9148, 0.673, 0.5655], ["O", 0.8226, 0.7563, 0.3869], ["O", 0.0988, 0.5537, 0.4757], ["O", 0.1538, 0.062, 0.4399], ["O", 0.6216, 0.6582, 0.4434], ["O", 0.1797, 0.9108, 0.2601], ["Sn", 0.3215, 0.3122, 0.7461], ["O", 0.6178, 0.1924, 0.5468], ["O", 0.8237, 0.2652, 0.1879], ["O", 0.6134, 0.2047, 0.0546], ["O", 0.8275, 0.9547, 0.4411], ["O", 0.3504, 0.9042, 0.839], ["Ta", 0.3537, 0.1514, 0.1339], ["Ta", 0.7945, 0.3749, 0.8532], ["Ta", 0.3756, 0.8591, 0.6886], ["O", 0.0528, 0.7251, 0.1345], ["O", 0.0259, 0.9366, 0.06], ["O", 0.3304, 0.6678, 0.0387], ["O", 0.4489, 0.8155, 0.1576], ["O", 0.4839, 0.7737, 0.9464], ["O", 0.876, 0.1253, 0.5896], ["Ta", 0.5224, 0.9554, 0.2279], ["O", 0.0422, 0.1946, 0.1595], ["Ta", 0.1763, 0.657, 0.0845], ["Sn", 0.568, 0.1071, 0.689], ["O", 0.2778, 0.137, 0.267], ["O", 0.4995, 0.1236, 0.2286], ["O", 0.525, 0.6113, 0.2514], ["O", 0.9985, 0.2055, 0.4062], ["O", 0.4289, 0.3127, 0.8903], ["Ta", 0.034, 0.8673, 0.2055], ["Sn", 0.7944, 0.264, 0.5569], ["O", 0.8929, 0.3507, 0.9913], ["O", 0.3301, 0.9728, 0.5852], ["Ta", 0.9107, 0.1998, 0.0612], ["O", 0.2907, 0.72, 0.681], ["Sn", 0.2767, 0.9559, 0.4107], ["O", 0.0408, 0.1627, 0.7265], ["O", 0.9428, 0.3628, 0.5597], ["O", 0.7303, 0.0796, 0.7222], ["Ta", 0.3595, 0.8473, 0.9995], ["O", 0.223, 0.6065, 0.2386], ["O", 0.9699, 0.9859, 0.2983], ["O", 0.817, 0.0672, 0.1034], ["Ta", 0.8841, 0.1089, 0.7798], ["Sn", 0.556, 0.3502, 0.5738], ["O", 0.7543, 0.8241, 0.6482], ["O", 0.4498, 0.2536, 0.6571], ["Sn", 0.3916, 0.5973, 0.6523], ["O", 0.4207, 0.2946, 0.1176], ["O", 0.655, 0.3728, 0.9055], ["O", 0.0896, 0.5612, 0.9834], ["Sn", 0.4986, 0.6556, 0.0754], ["Sn", 0.1321, 0.1844, 0.312], ["O", 0.6399, 0.38, 0.1868], ["Sn", 0.9809, 0.6128, 0.8481], ["Sn", 0.4899, 0.5479, 0.4113], ["Sn", 0.6403, 0.8176, 0.7626], ["O", 0.3275, 0.4756, 0.7388], ["O", 0.0458, 0.7386, 0.3518], ["O", 0.8909, 0.29, 0.7572], ["O", 0.6663, 0.694, 0.1227], ["Sn", 0.0675, 0.3804, 0.4521], ["O", 0.1463, 0.9817, 0.8572], ["O", 0.5175, 0.3881, 0.406], ["Ta", 0.6804, 0.6994, 0.3031], ["O", 0.7134, 0.3639, 0.6628], ["O", 0.7918, 0.1715, 0.9096], ["O", 0.2351, 0.1602, 0.015], ["O", 0.1801, 0.3405, 0.3514], ["Sn", 0.7651, 0.7774, 0.0059], ["O", 0.8456, 0.8363, 0.1628], ["O", 0.9536, 0.4587, 0.3313], ["O", 0.3832, 0.9952, 0.0841], ["O", 0.8349, 0.5245, 0.8422], ["O", 0.1992, 0.8083, 0.0043], ["O", 0.3447, 0.5855, 0.4705], ["O", 0.6811, 0.0637, 0.3001], ["Ta", 0.8643, 0.823, 0.5477], ["O", 0.4251, 0.9554, 0.3489], ["O", 0.6455, 0.8547, 0.2929], ["O", 0.9166, 0.9635, 0.8125], ["O", 0.2728, 0.1527, 0.7638], ["O", 0.5114, 0.5052, 0.0162], ["O", 0.6803, 0.695, 0.8719]]}, "run_times": ["r²SCAN and HSE06 on the channel's crystal in our DFT code (8 atoms): 8 s on 16 vCPUs (Intel Xeon).", "melt, quench and vibrations of the glass with PET-MAD, 6 runs (112 atoms): 1,865 to 2,452 s each on 4 vCPUs (AMD EPYC).", "r²SCAN relaxation of the glass in our DFT code, 6 runs (112 atoms): 153 to 952 s each on 16 vCPUs (AMD EPYC, Intel Xeon).", "levels of the glass in our DFT code, once with HSE06 and twice with dielectric-dependent PBE0, 6 runs (112 atoms): 381 to 1,181 s each on 16 vCPUs (AMD EPYC, Intel Xeon).", "melt and quench of the insulator on the channel with PET-MAD, 10 runs (276 atoms): 595 to 3,825 s each on 16 vCPUs (AMD EPYC, Intel Xeon).", "r²SCAN relaxation of the stack in our DFT code, 10 runs (372 atoms): 335 to 848 s each on 16 vCPUs (Intel Xeon)."]}